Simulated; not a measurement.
{"formula": "Cs2AgBiBr6", "space_group": "Fm-3m", "property": "relaxed structure and ground state", "method": {"name": "r²SCAN-L", "program": "VASP 6.6.1", "in_general": "The crystal is relaxed with density functional theory in VASP, a plane-wave PAW code, using r²SCAN-L, a meta-GGA functional that takes the density's Laplacian in place of the orbitals' kinetic energy, with spin. DFT starts from a learned potential's guess (PET-MAD or PET-OMat) where that lies near the starting structure, and from the starting structure too where the guess goes far. A few collinear magnetic orders are tried wherever a moment survives, and the relaxation keeps the starting symmetry unless such an order lowers it. All this is at 0 K, for perfectly ordered crystals, without zero-point energy, spin–orbit coupling, a Hubbard U or long-range dispersion forces. VASP gives the energies, forces and stresses, and our own optimiser moves the atoms and the cell, with the stress corrected for the finite cutoff. With moments it converges badly in VASP at these settings. In our tests on 16 small magnets a tenth of its runs failed, and only four crystals had a result after four or more hours on 16 CPUs. Four elements that it doesn't take here converged in it to energies that seem too low by over 0.1 eV per atom, and a compound could do the same.", "caveats": ["Spin–orbit coupling, which is left out, may narrow or close this gap. In our tests on 266 insulators with bismuth, pooled over methods from PBE and r²SCAN to hybrids and G₀W₀, it took 0.45 eV off the gap in the median, and up to 1.7.", "In our tests this functional took one or more elements, which it isn't run on, to energies that seem too low by over 0.1 eV per atom. A compound could do the same."]}, "values": {"volume_Å3_per_atom": 36.52, "density_g_per_cm3": 4.83, "formation_energy_eV_per_atom": -1.265, "band_gap_eV": 1.61, "least_direct_gap_eV": 2.58, "magnetic_order": "none"}, "structure": {"cell": {"a": 11.347}, "sites": [["Cs", "8c", 0.25, 0.25, 0.25], ["Ag", "4a", 0, 0, 0], ["Bi", "4b", 0.5, 0.5, 0.5], ["Br", "24e", 0.2484, 0, 0]], "relaxed_in": "r²SCAN-L", "starting_structure": "a calculated one from the Materials Project", "before_relaxation": {"space_group": "Fm-3m", "cell": {"a": 11.488}, "sites": [["Cs", "8c", 0.25, 0.25, 0.25], ["Ag", "4a", 0, 0, 0], ["Bi", "4b", 0.5, 0.5, 0.5], ["Br", "24e", 0.2492, 0, 0]]}}, "notes_on_the_results": {"notes": ["Relaxed Cs₂AgBiBr₆: space group Fm-3m, 10 atoms in the primitive cell, 36.52 Å³ per atom, 4.83 g/cm³", "Neighbours: Cs has 12 Br at 4.01 Å [CsBr₁₂ cuboctahedron]. Ag has 6 Br at 2.82 Å [AgBr₆ octahedron]. Bi has 6 Br at 2.86 Å [BiBr₆ octahedron]. Br has 1 Ag at 2.82 Å, 1 Bi at 2.86 Å (Ag–Br–Bi 180°) and 4 Cs at 4.01 Å.", "Formation energy: −1.265 eV per atom, from bcc Cs (space group Im-3m), fcc Ag (space group Fm-3m), rhombohedral Bi (space group R-3m) and solid Br₂ (space group Cmce).", "Magnetism: no moments survive from a start with parallel spins.", "Band gap (r²SCAN-L): 1.61 eV, indirect, from X to L. The least direct gap is 2.58 eV, at a point near k = (0.73, 0.46, 0.3). Spin–orbit coupling, which is left out, may narrow or close this gap. In our tests on 266 insulators with bismuth, pooled over methods from PBE and r²SCAN to hybrids and G₀W₀, it took 0.45 eV off the gap in the median, and up to 1.7. Here k is in the reciprocal axes of the conventional cell."]}, "run_times": {"this_calculation": ["VASP, r²SCAN-L single point (10 atoms, 16 k-points, spin-polarised, light settings): 6.3 min on 4 vCPUs (AMD EPYC).", "The learned potential PET-OMat, finite-difference Hessian to precondition DFT's relaxation, 2 runs (10 atoms): 9 to 12 s each on 4 vCPUs (AMD EPYC).", "VASP, r²SCAN-L relaxation (10 atoms, 16 k-points, 3 steps): 3.6 min on 4 vCPUs (Intel Xeon).", "VASP, r²SCAN-L relaxation (10 atoms, 4×4×4 k-mesh, 3 steps): 2.8 min on 16 vCPUs (Intel Xeon).", "VASP, r²SCAN-L single point with band energies (10 atoms, 3×3×3 k-mesh, bands at 90 k-points): 15 min on 4 vCPUs (Intel Xeon).", "Together these used 2.4 vCPU-hours."]}}